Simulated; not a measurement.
{"formula": "La3CSb", "space_group": "P6_3/mmc", "property": "relaxed structure and formation energy", "method": {"name": "r²SCAN+rVV10", "program": "dft", "known_error": "On compounds with a large volume per atom in our tests, it missed measured formation enthalpies by 0.06 eV per atom and volumes by 1.7% on average. Its competing phases and elements may have used one too. Put on one zero, their energies agreed within 0.13 meV per atom in nine of ten, but about one magnetic run in fifty ended in another state."}, "notes": ["A learned potential took the relaxation's first steps, and DFT finished it. No distortion of lower symmetry was looked for, except any that an order of spins or orbitals brings, so the crystal may be unstable against one.", "The values with spin–orbit coupling rest on a further run, with no atom moved and the spins started along c. All the others leave it out.", "The hull is built from a list of measured and predicted phases of these elements, in the same method. Most of those were relaxed by a learned potential and then loosely by DFT, which in a few left the potential's cell as it was.", "The states at the Fermi level are averaged over about 0.1 eV."], "caution": "Some of these results are doubtful; see the notes after them.", "structure": {"cell": {"a": 7.074, "c": 6.229}, "sites": [["La", "6h", 0.8349, 0.6698, 0.25], ["C", "2a", 0, 0, 0], ["Sb", "2c", "1/3", "2/3", 0.25]], "relaxed_in": "r²SCAN+rVV10", "before_relaxation": {"source": "a calculated one from the Alexandria database", "space_group": "P6_3/mmc", "cell": {"a": 7.11, "c": 6.243}, "sites": [["La", "6h", 0.8359, 0.6718, 0.25], ["C", "2a", 0, 0, 0], ["Sb", "2c", "1/3", "2/3", 0.25]]}}, "values": {"formation_energy_eV_per_atom": -0.78, "energy_above_hull_meV_per_atom": 0, "cohesive_energy_eV_per_atom": 5.42, "band_gap_eV": 0.0, "states_at_fermi_level_per_eV_per_atom": 0.72, "unenhanced_sommerfeld_coefficient_mJ_per_K2_per_mol_of_atoms": 1.69, "density_g_per_cm3": 6.77, "volume_Å3_per_atom": 27.0, "magnetic_order": "ferromagnetic", "kind_of_order_is_decided_in_this_method": false, "net_moment_μB_per_formula_unit": 0.91, "formation_energy_with_spin_orbit_eV_per_atom": -0.78, "band_gap_with_spin_orbit_eV": 0.0, "states_at_fermi_level_with_spin_orbit_per_eV_per_atom": 0.69, "dimensions_of_bonding": 3, "is_polar": false, "nearest_neighbours_Å": {"La–C": 2.55, "La–Sb": 3.54}, "neighbours": {"La": "2 C at 2.55 Å (75° apart), 8 La (2 at 3.50, 2 at 3.57 and 4 at 3.71 Å) and 4 Sb (2 at 3.54 and 2 at 3.74 Å)", "C": "6 La at 2.55 Å [CLa₆ octahedron, angles 87 to 93°]", "Sb": "12 La (6 at 3.54 and 6 at 3.74 Å) [anticuboctahedron]"}, "lowest_mixture_of_other_formulas": [{"formula": "La2Sb", "space_group": "I4/mmm", "share_of_atoms": 0.6, "formation_energy_eV_per_atom": -1.091, "structure_is_from": "the Materials Project"}, {"formula": "La4C5", "space_group": "Pbam", "share_of_atoms": 0.3, "formation_energy_eV_per_atom": -0.309, "structure_is_by_analogy": true}, {"formula": "La2C", "space_group": "R-3m", "share_of_atoms": 0.1, "formation_energy_eV_per_atom": -0.22, "structure_is_by_analogy": true}], "energy_above_that_mixture_meV_per_atom": -10}, "notes_on_the_results": {"notes": ["The formation energy is relative to double hcp La, graphite and rhombohedral Sb.", "Another structure of this formula, one built by analogy with a form of La₃HgC, in space group Pnma, lies 14 meV per atom above the crystal.", "The relaxed crystal is itself among the listed phases, one from Alexandria.", "The magnetic order is undecided, since a rougher run with opposed spins, which are slight within the atomic spheres, ended near or below parallel spins and wasn't followed up. DFT often gives a metal weak moments that the real one lacks, so this one's may not be real."]}, "run_times": {"relaxation_and_ground_state": ["The learned potential PET-MAD, first guess at the structure, which DFT may not use (10 atoms): 13 s on 4 vCPUs (AMD EPYC).", "r²SCAN+rVV10 single point, 7 runs (10 atoms): from 13 s (150 k-points, light settings) to 33 s (150 k-points, spin-polarised, light settings) on 4 vCPUs (AMD EPYC), summing to 2.6 min.", "r²SCAN+rVV10 single point, 5 runs (spin-polarised): from 16 s (10 atoms, 392 k-points) to 42 s (20 atoms, 108 k-points, light settings) on 16 vCPUs (AMD EPYC), summing to 2.1 min.", "r²SCAN+rVV10 relaxation, 2 runs (10 atoms, 162 k-points, 5 steps): 13 s and 19 s (spin-polarised) on 16 vCPUs (AMD EPYC).", "r²SCAN+rVV10 single point with band energies (10 atoms, 392 k-points, bands at 102 k-points, spin-polarised): 36 s on 16 vCPUs (AMD EPYC).", "r²SCAN+rVV10 single point with density of states (10 atoms, 80 k-points, 640-point k-mesh for the density of states, spin-polarised): 19 s on 16 vCPUs (AMD EPYC).", "r²SCAN+rVV10+SOC single point with density of states (10 atoms, 80 k-points, 640-point k-mesh for the density of states): 1.9 min on 16 vCPUs (AMD EPYC).", "Together these used 99 vCPU-minutes."]}}